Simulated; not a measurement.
{"formula": "CaNi(AsO4)(OH)", "space_group": "P2_12_12_1", "property": "electronic permittivity and Born charges", "method": {"name": "HSE06 perturbation theory, with the ions held, on the structure from r²SCAN+U (U = 2.4 eV on Ni), in its magnetic order", "program": "dft", "known_error": "In our tests of HSE06 on 15 magnetic insulators, beside four in which it gave no value or didn't finish, the electronic permittivity was typically 6% from the measured one, and no crystal's mean error was much over 10%, except in two compounds of Eu, whose values were 20 and 51% too high, but no tested crystal was molecular or hydrogen-bonded."}, "notes": ["The indices and the reflectance, at normal incidence, hold well below the gap and above the vibrations, and the polarisability is by Clausius and Mossotti's relation. A single permittivity is a mean over directions, and the single index and the reflectance follow from the mean electronic permittivity. The principal indices are listed lowest first, and the birefringence is their spread.", "Tensors have x along a and y in the plane of a and b, and a Born tensor is that of the atom at its site's listed position, with a row for each direction of the field. An element's sites are numbered in the structure's order.", "The structure's stability wasn't tested in HSE06.", "The remaining notes are on the crystal's structure and ground state.", "In our tests on oxides of divalent Mn or Ni, the gap in r²SCAN with a U was mostly too narrow, by up to 1.8 eV.", "r²SCAN+U can choose the wrong magnetic order, or give one to a crystal that really has none."], "structure": {"cell": {"a": 5.914, "b": 7.431, "c": 8.917}, "sites": [["Ca", "4a", 0.0252, 0.1307, 0.1705], ["Ni", "4a", 0.2444, 0.2576, 0.504], ["H", "4a", 0.0134, 0.9894, 0.4794], ["As", "4a", 0.0168, 0.6174, 0.6823], ["O", "4a", 0.0029, 0.1025, 0.4246], ["O", "4a", 0.0102, 0.938, 0.937], ["O", "4a", 0.0891, 0.7861, 0.5645], ["O", "4a", 0.2322, 0.1461, 0.726], ["O", "4a", 0.2435, 0.6022, 0.7984]], "relaxed_in": "r²SCAN+U (U = 2.4 eV on Ni)", "starting_structure": "a calculated one from the Materials Project"}, "values": {"electronic_permittivity": 3.23, "refractive_index": 1.8, "principal_refractive_indices": [1.785, 1.788, 1.815], "birefringence": 0.03, "reflectance_below_the_gap": 0.081, "electronic_polarisability_Å3_per_formula_unit": 9.96, "electronic_permittivity_tensor": [[3.2, 0, 0], [0, 3.19, 0], [0, 0, 3.29]], "born_charges_e": [{"site": "Ca", "mean": 2.5, "tensor": [[2.56, 0.04, -0.04], [0.13, 2.28, 0.05], [0.01, -0.15, 2.65]]}, {"site": "Ni", "mean": 2.1, "tensor": [[2.1, 0.18, -0.33], [-0.18, 2.05, -0.02], [-0.24, -0.01, 2.15]]}, {"site": "H", "mean": 0.6, "tensor": [[0.3, -0.09, 0.03], [-0.14, 0.99, -0.36], [0.06, -0.32, 0.51]]}, {"site": "As", "mean": 3.47, "tensor": [[3.33, 0.07, 0], [0.14, 3.48, 0.26], [-0.03, 0.18, 3.61]]}, {"site": "O1", "mean": -1.55, "tensor": [[-1.54, 0.02, -0.02], [0.05, -1.59, 0.02], [0, 0.02, -1.52]]}, {"site": "O2", "mean": -1.85, "tensor": [[-1.44, 0.07, -0.07], [0.06, -2.3, 0.65], [-0.04, 0.56, -1.8]]}, {"site": "O3", "mean": -1.76, "tensor": [[-1.4, -0.18, -0.01], [-0.24, -2.01, 0.44], [-0.02, 0.31, -1.85]]}, {"site": "O4", "mean": -1.76, "tensor": [[-2.0, -0.12, 0.44], [-0.11, -1.44, 0.18], [0.48, 0.18, -1.83]]}, {"site": "O5", "mean": -1.76, "tensor": [[-1.89, 0.06, -0.46], [0.1, -1.46, -0.09], [-0.54, -0.12, -1.93]]}]}, "measured": ["Measured: refractive index 1.77 (nickelaustinite, at 589 nm, least principal value, natural, contains some Cu, Zn, Fe, Mg, Co)."], "ground_state": {"method": "r²SCAN+U", "program": "dft", "energy_above_hull_meV_per_atom": 0, "magnetic_order": "antiferromagnetic"}, "run_times": {"this_property": ["HSE06 single point (36 atoms, 8 k-points, spin-polarised): 61 s on 16 vCPUs (AMD EPYC).", "HSE06 DFPT permittivity and Born charges with their ground state (36 atoms, 8 k-points, further k-points of its own for the field's response, spin-polarised): 7.0 min on 32 vCPUs (AMD EPYC).", "Together these used 4.0 vCPU-hours."]}}